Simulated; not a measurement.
{"formula": "Y3Rh2PdSn3", "space_group": "P-62m", "property": "electron–phonon coupling and superconductivity", "method": {"name": "Harmonic phonons and their coupling to the electrons by linear response in r²SCAN, without spin–orbit coupling, and then the isotropic Eliashberg equations, with an assumed μ* of 0.13, the conventional value (arXiv:cond-mat/9604124), which we take at the phonons' root mean square energy", "program": "dft", "known_error": "In our tests on 39 superconductors it gave 0.3 to 5.5 times the measured transition temperature, and typically 1.3 times, on 20 its λ was typically 1.5 times the value inferred from experiment, and a few metals that hardly superconduct, or don't, got transitions of up to 12 K."}, "notes": ["The mesh of phonons stands for a supercell 11 Å wide. The electrons' smearing of 0.4 eV, with which the phonons were calculated, can hide a weak charge-density wave. For the sums over the Fermi surface, the phonons and their coupling were interpolated onto a much denser mesh.", "The anisotropic transition temperature is from equations that let the gap vary over the Fermi surface, and follow the density of states away from the Fermi level.", "A transition temperature of zero means that none was found down to 0.1 K."], "caution": "Some of these results are doubtful; see the notes after them.", "values": {"electron_phonon_coupling_lambda": 0.31, "lambda_by_the_element_that_moves": {"Y": 0.09, "Rh": 0.07, "Pd": 0.04, "Sn": 0.1}, "three_lowest_branches_share_of_lambda_percent": 32, "most_strongly_coupled_share_of_the_zone_that_gives_half_of_lambda_percent": 39, "superconducting_temperature_K": 0.0, "superconducting_temperature_at_other_mu_star_K": {"0.10": 0, "0.16": 0}, "superconducting_temperature_anisotropic_K": 0.16, "sommerfeld_coefficient_with_phonon_enhancement_mJ_per_K2_per_mol_of_formula_units": 11, "states_of_both_spins_at_fermi_level_per_eV_per_atom": 0.39, "plasma_energy_eV": 3.5, "root_mean_square_fermi_speed_1e6_m_per_s": 0.51, "coupling_weighted_logarithmic_mean_phonon_energy_meV": 11, "coupling_weighted_root_mean_square_phonon_energy_meV": 14, "lambda_times_mean_square_phonon_energy_meV2": 58, "phonon_energy_below_which_half_of_lambda_lies_meV": 13, "highest_phonon_energy_meV": 24}, "structure": {"cell": {"a": 7.597, "c": 3.81}, "sites": [["Y", "3f", 0.405, 0, 0], ["Rh", "2d", "1/3", "2/3", 0.5], ["Pd", "1a", 0, 0, 0], ["Sn", "3g", 0.7328, 0, 0.5]], "relaxed_in": "r²SCAN", "starting_structure": "a calculated one from the Open Quantum Materials Database"}, "ground_state": {"method": "r²SCAN", "program": "dft", "energy_above_hull_meV_per_atom": 22, "magnetic_order": "none"}, "notes_on_the_results": {"notes": ["With an eighth of the points on the mesh for the Fermi surface, λ comes out 3% lower. The full mesh's density of states is within 3% of the converged one. The phonons' own mesh wasn't refined. At q = (0, 0, 0.5) and q = (0.5, 0, 0.5) in the reciprocal axes of the cell that is given, where a distortion would double the primitive cell, the phonons are merely interpolated, so an instability there could be missed."]}, "run_times": {"this_property": ["r²SCAN single point, 2 runs (9 atoms): 5 s (54 k-points) and 12 s (637 k-points) on 4 vCPUs (AMD EPYC).", "r²SCAN relaxation (9 atoms, 250 k-points, 6 steps): 23 s on 4 vCPUs (AMD EPYC).", "r²SCAN relaxation (9 atoms, 637 k-points, 5 steps): 9 s on 16 vCPUs (AMD EPYC).", "r²SCAN DFPT electron–phonon coupling with its ground state, Boltzmann resistivity and Eliashberg equations (9 atoms, 324 k-points, 12-point q-mesh, 6,144-point fine k- and q-mesh): 14 min on 60 vCPUs (Intel Xeon).", "Together these used 14 vCPU-hours."]}}